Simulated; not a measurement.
{"formula": "SmCo9Si4", "space_group": "I4/mcm", "property": "optical response and colour of a metal", "method": {"name": "r²SCAN", "program": "our DFT code", "known_error": "In our tests on 21 metals, its reflectance near 633 nm missed the measured one by 4 percentage points in the median, but by 19 to 28 in copper, TiN and AuAl₂, and in an earlier test by 38 in VN."}, "notes": ["The spectrum is that of independent particles, without local fields or spin–orbit coupling. The free electrons' damping isn't calculated, but taken as 0.1 eV. The transitions between bands are smeared by 0.1 eV, and their lifetimes, which would smooth peaks and dips, are left out.", "A reflectance is a flat surface's at normal incidence, and the colour is that of its mirror reflection in daylight. They and ε are means over polarisations. The film is free-standing and has that mean ε, and the sunlight is AM1.5G. The sphere is far smaller than the wavelength, and a value for a range is a mean over photon energy.", "These are the figures of the magnetic order that is given, and can change much with that order. The plasma energy and colour can be far off if the moments are false. The 4f electrons of Sm are held in the core, so every transition from or to them is missing.", "The lowest plasmon is taken as the first energy at which ε₁ rises through zero with an ε₂ under 2, or under 5 if that zero is sharp. The strongest peak of energy loss can lie far higher. Over 8 eV ε₁ often grazes zero, so the plasmon can be many eV wide, and another zero could have counted. Its energy hasn't been tested against measurement.", "The remaining notes are on the crystal's structure and ground state.", "Sm is calculated as trivalent, with its 4f electrons held in the core, so their moment and levels are left out. Its PAW file is pslibrary's, regenerated with an added f projector that was set by agreement with VASP.", "r²SCAN can give a metal moments that are too large, or that the real one lacks, and can choose the wrong order."], "structure": {"cell": {"a": 7.672, "c": 11.557}, "sites": [["Sm", "4a", 0, 0, 0.25], ["Co", "4d", 0, 0.5, 0], ["Co", "16k", 0.0682, 0.1964, 0], ["Co", "16l", 0.1288, 0.6288, 0.3197], ["Si", "16l", 0.1674, 0.6674, 0.1244]], "relaxed_in": "r²SCAN", "starting_structure": "a measured one from the Crystallography Open Database"}, "values": {"unscreened_plasma_energy_of_free_electrons_eV": 2.39, "least_unscreened_plasma_energy_over_polarisations_eV": 2.28, "polarisation_of_plasmon_and_onset": "along c", "lowest_plasmon_eV": 18.33, "interband_onset_eV": null, "reflectance_percent": {"450 nm": 50, "550 nm": 53, "633 nm": 57, "650 nm": 57}, "permittivity_at_633_nm": {"ε1": -3.3, "ε2": 19}, "interband_ε2": {"0.5 eV": 83, "0.75 eV": 70, "1 eV": 39, "1.25 eV": 31, "1.5 eV": 27, "2 eV": 19, "3 eV": 11, "5 eV": 9.3}, "plasmonic_quality_−ε1/ε2_at_633_nm": 0.17, "colour_CIELAB": {"L*": 78, "a*": 2, "b*": 3, "C*": 4}, "sunlight_absorbed_by_an_opaque_piece_percent": 41, "daylight_through_a_10_nm_film_percent": 26, "width_of_hyperbolic_range_eV": 0.0, "absorption_of_a_small_sphere_in_water_um2_per_um3": {"400 to 700 nm": 17, "700 to 1350 nm": 5.0}, "mean_interband_ε2_from_800_to_2500_nm": 47}, "ground_state": {"method": "r²SCAN", "program": "our DFT code", "energy_above_hull_meV_per_atom": 0, "magnetic_order_without_4f_moments": "ferromagnetic"}, "notes_on_the_results": {"notes": ["The free electrons' plasma energy is 2.39 eV (2.3 across c and 2.6 along c). The plasmon is given for light polarised along c, where the crystal conducts best. That polarisation's ε₁ first rises through zero at 1.10 eV, but with an ε₂ of 26 that is too damped to count as a plasmon. The lowest zero that is sharp, or has little loss, is the plasmon at 18.33 eV.", "For light polarised along c, the ε₂ of the transitions between bands is already over 1 at 0.3 eV, the lowest energy that is looked at, so no onset is given. A clear window, in which it stays under 1 just above the plasmon, is looked for only where the plasmon lies under 5 eV.", "At 633 nm, depending on the polarisation, it reflects 59% across c and 52% along c, a contrast of 7 points.", "The absorption of a small sphere of it in water has no strong, clear peak between 0.5 and 5 eV, but rises to 48 μm² per μm³ by 5 eV. The sphere's plasmon needs ε₁ near −3.5 and a small ε₂.", "From 4.98 eV to 6.72 eV, ε₁ is negative for one polarisation and positive for another, and that is the widest of several such stretches. But to count as hyperbolic it has to be larger in size than ε₂ in both, and no such range is 0.05 eV wide. Within that stretch it comes nearest at 6.14 eV, where ε is −0.48 + 7.1i across c and 0.53 + 7.7i along c."]}, "run_times": {"this_property": ["Our DFT code, r²SCAN single point with independent-particle optics (28 atoms, 400 k-points, 200-point k-mesh for the optics, 402 bands, k·p interpolation between the k-points, spin-polarised): 4.8 min on 16 vCPUs (AMD EPYC)."]}}